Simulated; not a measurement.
{"formula": "Mg2IrH7", "space_group": "R-3m", "property": "elastic stiffness", "method": {"name": "r²SCAN, from the stresses under strains of about 1% with the atoms relaxed, at 0 K", "program": "dft", "known_error": "In our tests of r²SCAN on semiconductors and insulators without moments, the bulk modulus was typically 6% from the measured one (167 crystals), and the shear modulus 4%, mostly too high (57)."}, "notes": ["The constants are the independent ones, in Voigt's notation, with x along a and y in the plane of a and b.", "The first three moduli are a polycrystal's, as Hill's means of Reuss's and Voigt's bounds, and they give the sound speeds and the Debye temperature. The hydrostatic bulk modulus is a single crystal's, in the limit of zero pressure. The minimum conductivity is Cahill's estimate of what vibrations alone would carry in the same solid fully disordered, at high temperature, and isn't the crystal's.", "An elastically stable crystal can still have unstable vibrations.", "The values leave out spin–orbit coupling.", "The remaining notes are on the crystal's structure and ground state.", "The gap in r²SCAN is typically 20 to 30% too narrow, by our tests."], "values": {"bulk_modulus_GPa": 47.7, "shear_modulus_GPa": 24.8, "young_modulus_GPa": 63.3, "poisson_ratio": 0.28, "elastically_stable": true, "elastic_constants_GPa": {"C11": 118, "C12": 33.2, "C13": 27.1, "C33": 53.0, "C44": 15.0, "C14": -3.3}, "density_g_per_cm3": 4.07, "hydrostatic_bulk_modulus_GPa": 44.0, "bulk_modulus_bounds_GPa": [44.0, 51.5], "shear_modulus_bounds_GPa": [21.7, 27.8], "universal_anisotropy_index": 1.6, "bulk_over_shear_modulus": 1.93, "young_moduli_along_x_y_z_GPa": [99.2, 99.2, 43.3], "linear_compressibilities_along_x_y_z_per_TPa": [3.97, 3.97, 14.8], "longitudinal_sound_speed_km_per_s": 4.45, "transverse_sound_speed_km_per_s": 2.47, "mean_sound_speed_km_per_s": 2.75, "debye_temperature_K": 378, "minimum_lattice_thermal_conductivity_W_per_m_K": 1.1}, "structure": {"cell": {"a": 4.584, "c": 16.666}, "sites": [["Mg", "6c", 0, 0, 0.3933], ["Ir", "3a", 0, 0, 0], ["H", "3b", 0, 0, 0.5], ["H", "18h", 0.1645, 0.8355, 0.9392]], "relaxed_in": "r²SCAN", "starting_structure": "a calculated one from the Alexandria database"}, "ground_state": {"method": "r²SCAN", "program": "dft", "energy_above_hull_meV_per_atom": 3, "magnetic_order": "none"}, "run_times": {"this_property": ["r²SCAN relaxation in a fixed cell for the elastic constants, 4 runs (10 atoms, 196 k-points): from 4 s (5 steps) to 12 s (6 steps) on 16 vCPUs, summing to 37 s.", "r²SCAN relaxation in a fixed cell for the elastic constants (10 atoms, 196 k-points, 1 step): 10 s on 4 vCPUs (Intel Xeon).", "Together these used 11 vCPU-minutes."]}}